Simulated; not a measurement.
{"formula": "Ti3Te2", "space_group": "I4/mmm", "property": "optical response and colour of a metal", "method": {"name": "r²SCAN+rVV10", "program": "dft", "known_error": "In our tests on 21 metals, its reflectance near 633 nm missed the measured one by 4 percentage points in the median, but by 19 to 28 in copper, TiN and AuAl₂, and in an earlier test by 38 in VN."}, "notes": ["The spectrum is that of independent particles, without local fields or spin–orbit coupling. The free electrons' damping isn't calculated, but taken as 0.1 eV. The transitions between bands are smeared by 0.1 eV, and their lifetimes, which would smooth peaks and dips, are left out.", "A reflectance is a flat surface's at normal incidence, and the colour is that of its mirror reflection in daylight. They and ε are means over polarisations. The film is free-standing and has that mean ε, and the sunlight is AM1.5G. The sphere is far smaller than the wavelength, and a value for a range is a mean over photon energy. The dip is the lowest clear local minimum from 390 to 750 nm, and its place is only rough.", "These are the figures of the magnetic order that is given, and can change much with that order. The plasma energy and colour can be far off if the moments are false. Local fields would change ε most for light polarised perpendicular to its layers.", "The lowest plasmon is taken as the first energy at which ε₁ rises through zero with an ε₂ under 2, or under 5 if that zero is sharp. The strongest peak of energy loss can lie far higher. Over 8 eV ε₁ often grazes zero, so the plasmon can be many eV wide, and another zero could have counted. Its energy hasn't been tested against measurement."], "caution": "The crystal's structure or ground state is in some doubt; see the notes after the results.", "values": {"unscreened_plasma_energy_of_free_electrons_eV": 1.97, "least_unscreened_plasma_energy_over_polarisations_eV": 0.93, "polarisation_of_plasmon_and_onset": "across c", "lowest_plasmon_eV": 18.37, "interband_onset_eV": null, "reflectance_percent": {"450 nm": 45, "550 nm": 44, "633 nm": 48, "650 nm": 47}, "permittivity_at_633_nm": {"ε1": 7.2, "ε2": 18}, "dip_in_reflectance": {"wavelength_nm": 500, "reflectance_percent": 38}, "interband_ε2": {"0.5 eV": 21, "0.75 eV": 23, "1 eV": 15, "1.25 eV": 19, "1.5 eV": 13, "2 eV": 17, "3 eV": 16, "5 eV": 8.0}, "colour_CIELAB": {"L*": 72, "a*": 6, "b*": 1, "C*": 6}, "sunlight_absorbed_by_an_opaque_piece_percent": 54, "daylight_through_a_10_nm_film_percent": 31, "width_of_hyperbolic_range_eV": 0.0, "absorption_of_a_small_sphere_in_water_um2_per_um3": {"400 to 700 nm": 12, "700 to 1350 nm": 4.9}, "mean_interband_ε2_from_800_to_2500_nm": 19}, "structure": {"cell": {"a": 3.524, "c": 17.754}, "sites": [["Ti", "2a", 0, 0, 0], ["Ti", "4e", 0, 0, 0.4141], ["Te", "4e", 0, 0, 0.1597]], "relaxed_in": "r²SCAN+rVV10", "starting_structure": "a calculated one from the Alexandria database"}, "ground_state": {"method": "r²SCAN+rVV10", "program": "dft", "energy_above_hull_meV_per_atom": 75, "magnetic_order": "antiferromagnetic"}, "notes_on_the_results": {"notes": ["The free electrons' plasma energy is 1.97 eV (2.3 across c and 0.9 along c). The plasmon is given for light polarised across c, where the crystal conducts best. That polarisation's ε₁ first rises through zero at 0.44 eV, but with an ε₂ of 29 that is too damped to count as a plasmon. The lowest zero that is sharp, or has little loss, is the plasmon at 18.37 eV.", "Up to 8 eV, the mean ε₂ of the transitions between bands has local peaks of 18 at 1.9 eV and 17 at 2.9 eV. For light polarised across c, the ε₂ of the transitions between bands is already over 1 at 0.3 eV, the lowest energy that is looked at, so no onset is given. A clear window, in which it stays under 1 just above the plasmon, is looked for only where the plasmon lies under 5 eV.", "At 633 nm, by axis, ε is 4.3 + 22i across c and 13 + 9.8i along c. Depending on the polarisation, it reflects 52% across c and 39% along c, a contrast of 14 points by the unrounded values.", "Between 0.5 and 5 eV, a small sphere of it in water absorbs with its most prominent peak at 2.39 eV, where its cross-section for each volume is 14 μm² per μm³ and ε is 3.2 + 11i for the polarisation that absorbs most. By 5 eV that cross-section has risen further, to 56. The sphere's plasmon needs ε₁ near −3.5 and a small ε₂.", "From 3.77 eV to 6.97 eV, ε₁ is negative for one polarisation and positive for another, and that is the widest of several such stretches. But to count as hyperbolic it has to be larger in size than ε₂ in both, and no such range is 0.05 eV wide. Within that stretch it comes nearest at 5.48 eV, where ε is −2.5 + 6.4i across c and 2.2 + 7.4i along c.", "The remaining notes are on the crystal's structure and ground state.", "Only some starts reach its moments, and DFT often gives such a metal moments that the real one lacks, so this one's may not be real."]}, "run_times": {"this_property": ["r²SCAN+rVV10 single point with independent-particle optics (10 atoms, 400 k-points, 93 empty bands, spin-polarised): 1.7 h on 16 vCPUs (AMD EPYC)."]}}